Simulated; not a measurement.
{"formula": "Ba6RhPt2", "space_group": "Pnnm", "property": "plasma frequency and Fermi velocity", "method": {"name": "r²SCAN", "program": "The DFT code and BoltzTraP2 26.3.1", "known_error": "In our tests on 28 metals, its plasma frequencies missed the measured ones by 13% in the median and were mostly too high, most of all in the magnets Fe and FeSn, at 1.7 and 2.6 times the measured."}, "notes": ["BoltzTraP2 interpolated the bands from 60 irreducible k-points. The sums over the Fermi surface are at 300 K, without spin–orbit coupling. The plasma frequency is Drude's, unscreened. All electrons are taken to have one mean free path λ, which isn't calculated. Correlations that make electrons heavier are left out."], "structure": {"cell": {"a": 7.475, "b": 7.839, "c": 13.291}, "sites": [["Ba", "4g", 0.212, 0.3268, 0], ["Ba", "8h", 0.2365, 0.833, 0.1643], ["Rh", "2a", 0, 0, 0], ["Pt", "4f", 0, 0.5, 0.1788]], "relaxed_in": "r²SCAN", "starting_structure": "a calculated one from the Alexandria database"}, "values": {"plasma_frequency_eV": 1.66, "rms_fermi_velocity_1e5_m_per_s": 2.79, "resistivity_times_mean_free_path_1e-16_ohm_m2": 52.8, "lowest_plasma_frequency_eV": 1.09, "highest_plasma_frequency_eV": 1.93, "resistivity_times_mean_free_path_along_best_axis_1e-16_ohm_m2": 39.1, "resistivity_times_mean_free_path_along_worst_axis_1e-16_ohm_m2": 113}, "ground_state": {"method": "r²SCAN", "program": "dft", "energy_above_hull_meV_per_atom": 15, "magnetic_order": "none"}, "notes_on_the_results": {"notes": ["The plasma frequency is 1.93 eV along a, 1.83 along b and 1.09 along c, with a root mean square of 1.66. On their own k-mesh, these sums have 0.59 states per eV and atom at the Fermi level.", "The resistivity times λ is 39.1 × 10⁻¹⁶ Ω m² along a, 44.6 along b and 113 along c, with a harmonic mean of 52.8."]}, "run_times": {"this_property": ["r²SCAN single point with band energies, 3 runs (18 atoms, 72 k-points): from 20 s (bands at 27 k-points) to 78 s (bands at 320 k-points) on 16 vCPUs (AMD EPYC), summing to 2.2 min.", "BoltzTraP2, band interpolation and Boltzmann transport, 2 runs (18 atoms, 9 bands): 2 s (27 irreducible k-points) and 2 s (60 irreducible k-points) on 4 vCPUs (AMD EPYC).", "Together these used 35 vCPU-minutes."]}}